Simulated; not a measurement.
{"formula": "SrSnV2O8", "space_group": "C2/c", "property": "point defect", "of": {"defect": "O vacancy", "site": ["O", "8f", 0.2254, 0.2254, 0.2083]}, "method": {"name": "DD-RSH-CAM supercell at one k-point, with the atoms held where r²SCAN left them after a search in PBEsol, and corrected for its size", "program": "VASP 6.6.1, with our DFT code for the band gap and the permittivities, and pydefect 0.10.1 for the correction", "known_error": "Seven anion vacancies' levels were 0.2 eV from measured ones on average."}, "notes": ["The remaining notes are on the crystal's structure and ground state.", "In our tests on thirteen oxides of pentavalent V, the gap in r²SCAN was from 13% narrower than the measured one to 30% wider, and more often wider."], "caution": "Some of these results are doubtful; see the notes after them.", "values": {"host_band_gap_eV": 6.89, "stable_charges": null, "transition_levels": [{"charges": "+2/+1", "above_valence_band_eV": 2.77, "below_conduction_band_eV": 4.12}, {"charges": "+1/-1", "above_valence_band_eV": null, "below_conduction_band_eV": null}]}, "structure": {"cell": {"a": 16.718, "b": 5.669, "c": 8.583, "beta": 118.91}, "sites": [["Sr", "4e", 0, 0.6724, 0.25], ["Sn", "4c", 0.25, 0.25, 0], ["V", "8f", 0.1404, 0.2327, 0.2611], ["O", "8f", 0.0396, 0.2804, 0.087], ["O", "8f", 0.1375, 0.0408, 0.8557], ["O", "8f", 0.1589, 0.4722, 0.4033], ["O", "8f", 0.2254, 0.2254, 0.2083]], "relaxed_in": "r²SCAN", "starting_structure": "a guess, made by putting other elements into another crystal's structure, and relaxing or resizing it with learned potentials"}, "ground_state": {"method": "r²SCAN", "program": "our DFT code", "energy_above_hull_meV_per_atom": 0, "magnetic_order": "none"}, "notes_on_the_results": {"notes": ["Charges from +2 to −2 were calculated, in a supercell of 96 atoms whose images lie 10.3 Å apart. There, at one mean-value k-point, away from Γ, VASP relaxed 15 defect structures with PBEsol, and then, with r²SCAN, the best at each charge that the defect held. A relaxation stops, often at its first step in the second functional, once it is predicted to gain under 4 meV more in the first or 8 meV in the second, and that gain is counted. One that runs out of steps may have up to 50 meV left. The size correction (after Kumagai and Oba) uses a static permittivity of 7.3 to 10.4 by axis. Of three sites it is on the one that is lowest at a charge of +2, by 0.00 and 1.96 eV in PBEsol. Its other charges were started only there, and on another site its levels may differ. Of the four sites that O has, only three were calculated.", "VASP then ran DD-RSH-CAM on five of the defect's structures and on the perfect cell, with the atoms held. Those are the states that were stable in r²SCAN or might become so, and the hybrid hasn't tested any other charge. The valence-band top is the perfect cell's highest level, moved by r²SCAN's step from its k-point to the true top, and the gap of 6.9 eV is DD-RSH-CAM's by our DFT code. These values leave out spin–orbit coupling, which hardly changes the ground state's gap. DD-RSH-CAM's share of exact exchange falls from 100% at short range to 29% at long range, which is the inverse of the crystal's electronic permittivity, and is half way between at 0.4 Å. Where a band edge is made of d levels whose shell isn't full, DD-RSH-CAM's gap can be far too wide: by 1 to 3 eV in the monoxides from MnO to NiO (Liu et al., 2020, J. Phys.: Condens. Matter 32, 015502). In our tests it is 0.7 eV too wide in TiO₂, whose shell is empty, and in LiCoO₂, whose cobalt has no moment, it is 6.5 eV where HSE06 gives 4.2.", "At a charge of 0 it was run only without spin, between two states that have spin. So a lower state there may have been missed, and the level that skips it isn't settled.", "As the Fermi level rises through the gap, the defect's charge seems to go from +2 to +1, then −1. (+2/+1) lies 2.77 eV above the valence-band top and 4.12 eV below the conduction-band bottom. (+1/−1) isn't settled, and came out 5.14 eV above the valence-band top and 1.75 eV below the conduction-band bottom. It takes more than one electron at once (negative U), and there the charge 0 lies 0.94 eV higher.", "Counting from the valence-band top, the study from r²SCAN's energies, in HSE06's gap of 4.9 eV, has (+2/+1) at 2.71 eV; (+1/0) at 3.24 eV; (0/−1) at 3.87 eV. That puts (+2/+1) 2.14 eV, (+1/0) 1.61 eV and (0/−1) 0.99 eV below HSE06's conduction-band bottom.", "At a charge of +2, one O atom nearby moves 2.6 Å, into the empty site (so that the vacancy is then on that atom's site), and then has 1 V at 1.66 Å. At a charge of +1, with one unpaired electron and 88% of the atoms' spin on one V, one O atom nearby moves 2.6 Å, into the empty site (so that the vacancy is then on that atom's site), and then has 1 V at 1.67 Å and 1 Sn at 1.99 Å. At a charge of −1, with one unpaired electron and 83% of the atoms' spin on one V, its nearest V (at first 1.69 Å away) moves about 0.15 Å inwards, and its nearest Sn (at first 2.02 Å away) moves about 0.45 Å inwards.", "At a charge of +2, DD-RSH-CAM leaves a force of 2.1 eV/Å, net of any in the perfect cell, on an atom, so that state might gain up to some tenths of an eV by relaxing.", "At a charge of +2 and +1 the vacancy has moved from the site that is named to a neighbouring one, which may be of another kind. Only the nearest neighbours are listed, so longer bonds may be left out."]}, "run_times": {"this_property": ["Our DFT code, r²SCAN DFPT permittivity and Born charges with their ground state (24 atoms, 24 k-points, further k-points of its own for the field's response): 20 s on 16 vCPUs (AMD EPYC).", "Our DFT code, RPA@r²SCAN dielectric matrix at one q-point with its ground state (24 atoms, 3 k-points, 1,485 empty bands, 150 eV screening cutoff): 46 s on 16 vCPUs (Intel Xeon).", "Our DFT code, DD-RSH-CAM single point (24 atoms, 16 k-points): 53 s on 16 vCPUs (AMD EPYC).", "Our DFT code, DD-RSH-CAM's screened stand-in single point with band energies (24 atoms, 16 k-points, bands at 2 k-points): 96 s on 16 vCPUs (Intel Xeon).", "Our DFT code, HSE06 single point with band energies (24 atoms, 16 k-points, bands at 2 k-points): 61 s on 16 vCPUs (Intel Xeon).", "Our DFT code, r²SCAN single point with band energies (24 atoms, 60 k-points, bands at 4 k-points): 9 s on 16 vCPUs (Intel Xeon).", "Our DFT code, r²SCAN DFPT Γ-point phonons, permittivity and Born charges with their ground state (24 atoms, 24 k-points, further k-points of its own for the field's response): 54 s on 16 vCPUs (Intel Xeon).", "pydefect, finite-size charge corrections, 19 runs: 2 to 3 s each on 4 vCPUs, summing to 45 s.", "Its runs, timed or not, include those on the perfect crystal, and the semilocal search for the defect's structures."]}}